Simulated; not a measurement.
{"formula": "CuSnSbS4", "space_group": "Imma", "property": "surface energy and work function", "of": {"face": "(1 0 1)", "termination": "half a plane of Sb, with Cu at 0.81 Å beneath it as cut"}, "method": {"name": "r²SCAN on a slab", "program": "dft", "known_error": "In our r²SCAN tests, work functions were 0.2 eV too low on average and up to 0.7 (37 faces of 16 crystals), and five elements' mean surface energies within 21% of measurement; compounds' are untested."}, "notes": ["The surface stress is rough: in our test on one face of a metal, it went from 0.8 to 1.9 N/m with the mesh and the thickness.", "The cut leaves half of one plane on each side, and a face that ends in a whole plane can have very different values.", "The cut breaks 6.0 Sb–S (2.72 to 2.74 Å) and 4.0 Cu–S (2.34 Å) bonds per nm², for the two new faces together.", "The slab is bare and stoichiometric. A learned potential (PET-OMat) chose its cut and starting positions, from which r²SCAN relaxed it. A reconstruction may have been missed, and no other thickness was tried.", "The values leave out spin–orbit coupling.", "The remaining notes are on the crystal's structure and ground state.", "r²SCAN puts Cu's and Ag's filled d levels too high, so such a compound's gap is typically 0.6 to 1.1 eV too narrow, and can close."], "caution": "Some of these results are doubtful; see the notes after them.", "values": {"surface_energy_J_per_m2": 0.18, "work_function_eV": 4.62, "tensile_surface_stress_averaged_over_directions_N_per_m": 0.5, "outer_atoms_move_out_from_slab_middle_A": {"Sb": -0.19}}, "structure": {"cell": {"a": 7.512, "b": 7.683, "c": 10.589}, "sites": [["Cu", "4e", 0, 0.25, 0.6316], ["Sn", "4a", 0, 0, 0], ["Sb", "4c", 0.25, 0.25, 0.25], ["S", "8h", 0, 0.0059, 0.7557], ["S", "8i", 0.2415, 0.25, 0.9916]], "relaxed_in": "r²SCAN", "starting_structure": "a calculated one from the Alexandria database", "slab": {"atoms": 56, "thickness_A": 12.3, "surface_cell": {"a": 7.54, "b": 13.23, "gamma": 91.2}}}, "ground_state": {"method": "r²SCAN", "program": "dft", "energy_above_hull_meV_per_atom": 64, "magnetic_order": "none"}, "notes_on_the_results": {"notes": ["The atoms of so soft a crystal can stay where the learned potential left them, with forces under the limit, so the outer atoms' moves are unsure."]}, "run_times": {"this_property": ["The learned potential PET-OMat, first guess at the structure, which DFT may not use (14 atoms): 11 s on 4 vCPUs (Intel Xeon).", "The learned potential PET-OMat, screening and relaxations of candidate slabs, 3 runs (at most 112 atoms): from 73 s (1 face) to 6.7 min (12 faces) on 16 vCPUs (AMD EPYC), summing to 9.2 min.", "r²SCAN relaxation in a fixed cell, 5 runs (cell with vacuum): from 34 s (28 atoms, 25 k-points, 5 steps) to 3.5 min (56 atoms, 15 k-points, 10 steps) on 16 vCPUs (AMD EPYC), summing to 7.9 min.", "r²SCAN single point, 10 runs: from 36 s (14 atoms, 832 k-points) to 2.2 min (56 atoms, 40 k-points, cell with vacuum) on 16 vCPUs (AMD EPYC), summing to 15 min.", "r²SCAN single point with band energies, 2 runs (cell with vacuum): 55 s (28 atoms, 64 k-points, bands at 20 k-points) and 3.7 min (56 atoms, 32 k-points, bands at 17 k-points) on 16 vCPUs (AMD EPYC).", "Together these used 9.9 vCPU-hours.", "These runs were for 5 cuts of its faces together."]}}